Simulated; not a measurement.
{"defect": "a vacancy of O", "passivant": "F", "place": "5.6 Å into the amorphous SiO₂ from interface 1, strained Si₀.₇₅Ge₀.₂₅(001) under SiO₂", "stack": "SiO₂ on strained Si₀.₇₅Ge₀.₂₅(001)", "series": ["the passivants of one O vacancy (at O153, a vacancy of O) in a stack of SiO₂ on strained Si₀.₇₅Ge₀.₂₅(001), by the passivant", "F at the O vacancy of amorphous SiO₂ in a stack of SiO₂ on strained Si₀.₇₅Ge₀.₂₅(001), by its depth at interface 1, strained Si₀.₇₅Ge₀.₂₅(001) under SiO₂", "F, at the vacancy that O153 leaves in a stack of SiO₂ on Si(001) (model 3), and in stacks of the same bonding, by the channel's share of Ge"], "model": "The clean cell has 208 atoms and is 10.9 × 10.9 Å in the plane. It repeats 18 Å of Si₀.₇₅Ge₀.₂₅ and 12 Å of amorphous SiO₂, with no vacuum. In the plane the Si₀.₇₅Ge₀.₂₅ has r²SCAN's lattice constant of Si (a = 5.444 Å). The alloy is ordered, but its atoms that bond to the film's anions are all Si, and so are those that bear H. Its band edges are those of a 16-atom cell of another order, which in r²SCAN lay within 0.06 eV (about 10% of the gap) of the mean of six random 64-atom ones. The film is one small, fully bonded network of about 2.2 g/cm³, which stands in for the glass. The channel's atoms with one, two and three bonds to O number 2, 5 and 2 at interface 1, and 2, 5 and 0 at interface 2. The cell has the bonds of a model of SiO₂ on Si(001). That is one of 48 networks that were annealed by switching bonds under a model of springs, with six H atoms on chosen sorts of site. The learned potential PET-MAD relaxed the lowest, and r²SCAN chose among eight for a low energy, a clean gap, a small field in the channel and a usual density. The cell was aged until 47 anneals and pushes with PET-MAD proposed nothing that r²SCAN put 0.01 eV lower. r²SCAN then relaxed its atoms and its period. A real interface has many local structures, and this is only one. The disorder of so small a cell leaves a built-in field of about 0.5 V/nm in the film, in HSE06, which shifts its levels with depth. The alloy's order has two planes of pure Si and two of half Ge in turn, which a trend with depth will follow. The three planes beside interface 2 have no Ge.", "method": "Plane-wave PAW DFT in our DFT code, with waves that fade out about a cutoff of 510 eV and end at 561, the one k-point (¼, ¼, ¼) and 0.01 eV of Gaussian smearing. The meta-GGA r²SCAN and the screened hybrid HSE06 each relaxed all the atoms, at a fixed lattice. The learned potential PET-MAD, which knows no charge, relaxed 48 starts of the bare defect and 46 with the passivant, and proposed their forms. Rough neutral single points, and then the relaxed states' orbitals, suggested which charges could be stable with the Fermi level between about -1.6 and 2.5 eV on HSE06's scale below. No charge past ±4 was tried, nor past ±2 in a cell that differs from the clean one only by an O atom or an added H. r²SCAN relaxed the likeliest forms, and any that were built by rule, with the charge +2, +1 or 0 when bare and +1, 0 or −1 with the passivant. In each charge that the bare defect or the passivated one held, it also relaxed any new form among the lowest two that another learned potential found from those forms and 32 or more distortions. For the bare and the passivated defect that search had two rounds, whose starts and forms are counted together, repeats included. The second had more and other distortions, and handed up to twice as many forms to r²SCAN. In the end each charge's Gaussian was moved across the layers from the defect's centre, by its fitted dipole over that charge and by 4 Å at most. The dipole was fitted again there, and that correction is the one used unless it gave a lower energy. The forms were then ranked again. HSE06 relaxed the lowest of them, and further starts. Each charge's lowest state was then solved again with a free spin and a search for lower electronic states. A charge counts only if it stays at the defect, and its periodic images are removed by this study's own solution of Komsa and Pasquarello's model for layered dielectrics. The single points are only of the charges that HSE06 holds. So small a cell can't show a shallow level. A layer's band edges are calculated apart, in the same functional on a k-mesh, and lined up by the potential at its inner atoms. They are the bulk material's, and lack a thin layer's confinement, though a monolayer's are those of the lone sheet. A crystal's have r²SCAN's shift from spin–orbit coupling, which nothing else has, and a glass's lie in the tails of its bands. No energy has vibrations or temperature.", "known_errors": "Against 10 measured activation energies of H₂'s reaction with dangling bonds and of the H's loss, with zero-point terms, HSE06 was 0.35 eV off on average (16% of their size). That missed our marks, but beat predicting no change between like cases. The others' mean misses were: HISS 0.36 eV (17%), r²SCAN 0.39 eV (18%). At the Si and Ge of a channel, its barriers counted from H₂ in the gas were on average 0.33 eV too low (21%), and its energies to free an H atom 0.48 eV too high (18%). Some of the measured barriers count from H₂ dissolved in the oxide, which could move that first error by 0.1 eV (6%) either way. Those are all in Si, SiGe, SiC or SiO₂, and no other material's, passivant's or step's energy was checked. r²SCAN's anharmonic X–H stretches were on average 2.6% from 12 measured ones, some of them on free surfaces. That failed our check, as it did no better between like cases than predicting no change. Against 10 measured levels of dangling bonds at Si and SiC under SiO₂, HSE06 was 0.58 eV off on average (28% of the gap). That failed our check, as it did no better between like cases than predicting no change. On Si its +1/0 levels were on average 0.31 eV too low (28%), and its 0/−1 levels 0.13 eV too high (12%). On SiC those of a C adatom over a second-layer C, which may not be the measured centre, were 2.01 eV too high (62%). Against 46 measured levels of main-group defects in bulk crystals, placed in the middle of such stacks' channels, HSE06 gave a value for 43, and was 0.13 eV off on average (7% of the gap). That missed our marks, but beat predicting no change between like cases. Against 24 measured levels of transition metals placed likewise, HSE06 was 0.18 eV off on average (13% of the gap). That passed our check. Against 9 measured levels in insulators, which are less surely assigned, HSE06 gave a value for 7, and was 0.54 eV off on average (8% of the insulator's calculated gap), mostly too low. That missed our marks, but beat predicting no change between like cases. Against 36 measured valence offsets at insulators, HSE06 was 0.73 eV off on average (36% of their size), mostly too low. That missed our marks, but beat predicting no change between like cases. HSE06's isotropic hyperfine couplings were a median of 22% from 9 measured ones. That missed our marks, but beat predicting no change between like cases. A 4×4 k-mesh moved r²SCAN's formation energies of seven defects by up to 0.03 eV (about 1%) in a stack on Si that is 12 Å wide, and a Si vacancy's by 0.18 eV (about 5%) in one of 11 Å. The search for forms had one round unless the method says two, and it can miss a lower one, above all in a glass. After one round, a harder search put some charge over 0.1 eV lower in r²SCAN in 18 of 70 random defects, by 0.55 eV on average (19% of those formation energies) and up to 1.3. After two, a third round did so in 8 of 50 others, by 0.47 eV on average (23% of those formation energies) and up to 1.0. A state with fewer than two unpaired electrons had our DFT code's light search for lower electronic states, and its standard one lowered none of 180 such states. In 139 defects, VASP's r²SCAN levels on the same structures differed by 0.02 eV on average (0.8% of the first layer's HSE06 gap). In 73 cases drawn at random, a wider search from another seed found a passivated form over 0.1 eV lower in r²SCAN for 21, by up to 3.44 eV (74% of its binding energy). In 69 cases, VASP's r²SCAN binding energy on the same structures differed by 0.03 eV on average (0.5%).", "notes": ["The lone interstitial: In HSE06's charge −1 it brings the new bond Si136–F209.", "Bare: Other charges were tried only in r²SCAN, which gave none that HSE06 took up. This cell can't show a shallow level.", "Bare: The defect may have further levels in its own layer's wider gap, since a charge whose orbital lies in the bands of Si₀.₇₅Ge₀.₂₅ can't be kept on it here.", "With the passivant: In charge −1 the atoms ended in different forms in HSE06 and r²SCAN, so part of their difference is one of structure.", "With the passivant: The defect may have further levels in its own layer's wider gap, since a charge whose orbital lies in the bands of Si₀.₇₅Ge₀.₂₅ can't be kept on it here.", "With the passivant: At a level outside the gap of Si₀.₇₅Ge₀.₂₅, one of the two charges would in time give its carrier to those bands. It stays at the defect here, since this thin cell's gap is wider or its own atoms hold it."], "conventions": "Edges, levels and orbitals count from each functional's own valence edge of Si₀.₇₅Ge₀.₂₅, where that layer comes nearest to the bare defect, though a lone interstitial inside that layer counts from the edge at its own place. A built-in field makes that edge vary with depth, which moves any energy that changes the charge. A binding energy is what it takes to remove the passivant, and a reaction energy is negative where passivation gives energy off. An energy at an edge or at mid-gap has the Fermi level there in Si₀.₇₅Ge₀.₂₅, and each defect in its lowest held charge. Atoms keep their numbers in the clean stack, added ones follow those, and z runs across the layers. Each near atom is at its periodic image nearest the defect, so a bond may cross the cell's edge. An IAO charge is an atom's charge in our DFT code's intrinsic atomic orbitals.", "band_edges_eV": {"HSE06": {"Si₀.₇₅Ge₀.₂₅": {"valence": 0.0, "conduction": 0.91}, "amorphous SiO₂": {"valence": -4.08, "conduction": 3.4}}, "HISS": {"Si₀.₇₅Ge₀.₂₅": {"valence": 0.0, "conduction": 1.17}, "amorphous SiO₂": {"valence": -4.6, "conduction": 3.95}}, "TASK": {"Si₀.₇₅Ge₀.₂₅": {"valence": 0.0, "conduction": 0.84}, "amorphous SiO₂": {"valence": -3.87, "conduction": 4.62}}, "r²SCAN": {"Si₀.₇₅Ge₀.₂₅": {"valence": 0.0, "conduction": 0.57}, "amorphous SiO₂": {"valence": -3.47, "conduction": 2.9}}, "G₀W₀ from HSE06, in the bulk crystal, on HSE06's scale, with no like correction to the defect's levels": {"known_error": "G₀W₀'s edges aren't shown to be better than the hybrids'. It has no vertex terms or vibrations, its gap of Si is 1.41 eV, or 26% over the 1.12 measured at room temperature, and a start from r²SCAN made seven crystals' gaps 6 to 15% narrower.", "Si₀.₇₅Ge₀.₂₅": {"valence": -0.55, "conduction": 0.63}}}, "binding_energy_eV": {"against a free F atom": {"with both in charge 0": {"HSE06": 4.29, "HISS": 4.69, "r²SCAN": 4.52}, "at the valence edge": {"HSE06": 5.06, "HISS": 5.59, "r²SCAN": 5.0}, "at mid-gap": {"HSE06": 4.61, "HISS": 5.0, "r²SCAN": 4.72}, "at the conduction edge": {"HSE06": 4.29, "HISS": 4.69, "r²SCAN": 4.52}}, "against interstitial F, as found at one place 5.3 Å into the amorphous SiO₂": {"at the valence edge, where HSE06 gives that the charge −1": {"HSE06": 2.34, "r²SCAN": 1.75}, "at mid-gap, where HSE06 gives that the charge −1": {"HSE06": 1.42, "r²SCAN": 1.18}, "at the conduction edge, where HSE06 gives that the charge −1": {"HSE06": 0.65, "r²SCAN": 0.7}}}, "reaction_energy_at_mid-gap_eV": {"exchanging atoms with F₂ molecules": {"HSE06": -3.83, "HISS": -4.35, "r²SCAN": -3.86}, "from HF, giving off 1/2 H₂": {"HSE06": -0.93, "HISS": -1.31, "r²SCAN": -1.04}}, "effect on the gap of Si₀.₇₅Ge₀.₂₅": {"bare, it is neutral across the gap; with the passivant, it has a deep level in the gap": ["HSE06", "HISS", "TASK", "r²SCAN"]}, "lowest_held_charges_as_the_Fermi_level_rises_through_that_gap": {"bare": {"HSE06": ["0"], "HISS": ["0"], "TASK": ["0"], "r²SCAN": ["0"]}, "passivated": {"HSE06": ["+1", "0"], "HISS": ["+1", "0"], "r²SCAN": ["+1", "0"]}}, "charge_transition_levels_eV": {"bare": "No deep level was found.", "passivated": {"+1/0": {"HSE06": 0.78, "HISS": 0.9, "TASK": 0.71, "r²SCAN": 0.48}, "0/−1": {"r²SCAN": 0.87}}}, "agreement_of_the_functionals": {"spread_of_the_binding_energy_at_mid-gap": "0.39 eV, or 8% of HSE06's binding energy", "all_give_the_reaction_with_the_elements_one_sign": true}, "bare_at_mid-gap_in_HSE06": [{"charge": "0", "net_spin_moment_mu_B": 0, "atoms": [{"atom": "Si118", "bonds_angstrom": {"O176": 1.612, "O194": 1.644, "O159": 1.651, "Si137": 2.52}, "bond_angles_degrees": [105.8, 106.0, 107.3, 107.6, 107.8, 121.7], "iao_charge": 1.4, "iao_charge_in_the_clean_stack": 1.86}, {"atom": "Si137", "bonds_angstrom": {"O198": 1.631, "O193": 1.637, "O201": 1.648, "Si118": 2.52}, "bond_angles_degrees": [102.2, 102.5, 109.4, 109.5, 112.9, 120.2], "iao_charge": 1.4, "iao_charge_in_the_clean_stack": 1.85}], "distances_across_the_defect_angstrom": {"Si118–Si137": 2.52}, "new_bonds_angstrom": {"Si118–Si137": 2.52}, "largest_move_of_a_host_atom_angstrom": {"within 5 Å": 0.43, "beyond": 0.41}, "included_correction_for_periodic_images_eV": 0.0}], "passivated_in_HSE06": [{"charge": "+1", "net_spin_moment_mu_B": 0, "atoms": [{"atom": "F209", "bonds_angstrom": {"Si118": 1.764, "Si137": 1.799}, "bond_angles_degrees": [160.3], "iao_charge": -0.46}, {"atom": "Si118", "bonds_angstrom": {"O176": 1.564, "O159": 1.582, "O194": 1.589, "F209": 1.764}, "bond_angles_degrees": [98.4, 102.1, 107.9, 113.1, 116.1, 116.4], "iao_charge": 1.91, "iao_charge_in_the_clean_stack": 1.86}, {"atom": "Si137", "bonds_angstrom": {"O198": 1.578, "O201": 1.579, "O193": 1.585, "F209": 1.799}, "bond_angles_degrees": [98.3, 99.1, 107.8, 110.8, 117.5, 119.6], "iao_charge": 1.89, "iao_charge_in_the_clean_stack": 1.85}], "distances_across_the_defect_angstrom": {"Si118–Si137": 3.51}, "new_bonds_angstrom": {"Si118–F209": 1.76, "Si137–F209": 1.8}, "largest_move_of_a_host_atom_angstrom": {"within 5 Å": 0.19, "beyond": 0.11}, "included_correction_for_periodic_images_eV": 0.15, "near_atoms_angstrom": {"F209": [0.21, -0.19, -0.39], "Si118": [1.15, 0.14, 1.07], "Si137": [-0.59, -1.73], "O159": [0.41, 1.28, 1.87], "O194": [1.2, -1.29, 1.76], "O176": [2.47, 0.62, 0.38], "O198": [-1.97, -0.35, -1.75], "O193": [-0.55, -2.55, -1.07], "O201": [0.22, -0.82, -3.05], "O143": [-2.09, 1.69, 1.95], "Si140": [-0.69, 2.48, 2.17], "O180": [-2.22, -2.78, 0.91], "O179": [1.83, 2.61, -2.14], "O164": [-3.48, -0.55], "O163": [-0.36, 3.69, 1.14], "Si132": [-1.36, -3.65, -0.14], "Si117": [-2.97, 0.6, -2.63], "Si130": [-3.01, 0.54, 2.66], "Si121": [4.04, 0.97, 0.15]}}, {"charge": "0", "net_spin_moment_mu_B": 1, "atoms": [{"atom": "F209", "bonds_angstrom": {"Si118": 1.584}, "iao_charge": -0.53}, {"atom": "Si118", "bonds_angstrom": {"F209": 1.584, "O176": 1.59, "O194": 1.609, "O159": 1.617}, "bond_angles_degrees": [103.2, 105.3, 109.6, 110.2, 111.5, 116.6], "iao_charge": 1.91, "iao_charge_in_the_clean_stack": 1.86}, {"atom": "Si137", "bonds_angstrom": {"O201": 1.622, "O198": 1.634, "O193": 1.641}, "bond_angles_degrees": [102.1, 108.6, 116.5], "iao_charge": 1.39, "iao_charge_in_the_clean_stack": 1.85}], "distances_across_the_defect_angstrom": {"Si118–Si137": 3.84}, "new_bonds_angstrom": {"Si118–F209": 1.58}, "largest_move_of_a_host_atom_angstrom": {"within 5 Å": 0.58, "beyond": 0.39}, "hirshfeld_spins": {"Si137": 0.65}, "hyperfine_couplings_MHz": [{"atom": "Si137", "isotope": "Si-29", "isotropic": -1352.2, "principal_values": [-1467.5, -1294.9, -1294.1]}, {"atom": "F209", "isotope": "F-19", "isotropic": 483.0, "principal_values": [428.6, 429.6, 590.9]}, {"atom": "O201", "isotope": "O-17", "isotropic": -106.4, "principal_values": [-127.3, -96.8, -95.3]}, {"atom": "O193", "isotope": "O-17", "isotropic": -107.5, "principal_values": [-126.4, -98.7, -97.4]}], "localised_orbitals": [{"eV": -0.67, "spin": "up", "filling": 1.0, "share_on_the_near_atoms": 0.76, "largest_shares": {"Si137": 0.46, "O201": 0.08}}], "included_correction_for_periodic_images_eV": 0.0}, {"charge": "−1", "net_spin_moment_mu_B": 0, "atoms": [{"atom": "F209", "bonds_angstrom": {"Si118": 1.571}, "iao_charge": -0.54}, {"atom": "Si118", "bonds_angstrom": {"F209": 1.571, "O176": 1.587, "O194": 1.615, "O159": 1.622}, "bond_angles_degrees": [106.9, 107.8, 109.1, 109.7, 110.4, 112.8], "iao_charge": 1.92, "iao_charge_in_the_clean_stack": 1.86}, {"atom": "Si137", "bonds_angstrom": {"O198": 1.642, "O193": 1.656, "O201": 1.66, "Si123": 2.381}, "bond_angles_degrees": [102.0, 104.0, 104.2, 114.2, 114.9, 117.1], "iao_charge": 1.31, "iao_charge_in_the_clean_stack": 1.85}], "distances_across_the_defect_angstrom": {"Si118–Si137": 5.09}, "new_bonds_angstrom": {"Si118–F209": 1.57, "Si123–Si137": 2.38}, "largest_move_of_a_host_atom_angstrom": {"within 5 Å": 1.81, "beyond": 0.9}, "included_correction_for_periodic_images_eV": 0.11}], "higher_forms_with_the_passivant": {"charge +1": {"HSE06": [{"eV_higher": 0.19, "net_spin_moment_mu_B": 0, "new_bonds_angstrom": {"Si118–F209": 1.58, "Si137–O188": 1.87}}], "r²SCAN": [{"eV_higher": 0.21, "net_spin_moment_mu_B": 0, "new_bonds_angstrom": {"Si118–F209": 1.58, "Si137–O188": 1.87}}]}, "charge 0": {"r²SCAN": [{"eV_higher": 0.06, "net_spin_moment_mu_B": 1, "new_bonds_angstrom": {"Si118–F209": 1.57}}]}, "charge −1": {"r²SCAN": [{"eV_higher": 0.05, "net_spin_moment_mu_B": 0, "new_bonds_angstrom": {"Si118–F209": 1.57, "Si123–Si137": 2.38}}, {"eV_higher": 0.44, "net_spin_moment_mu_B": 0, "new_bonds_angstrom": {"Si137–F209": 1.58}}, {"eV_higher": 0.5, "net_spin_moment_mu_B": 0, "new_bonds_angstrom": {"Si118–F209": 1.58}}, {"eV_higher": 0.57, "net_spin_moment_mu_B": 0, "new_bonds_angstrom": {"Si118–F209": 1.57}}]}}, "run_times": ["r²SCAN relaxation in our DFT code, 24 runs (207 to 209 atoms): 37 to 365 s each on 16 vCPUs (AMD EPYC, AMD EPYC 9755, Intel Xeon).", "search of the defect's forms with the learned potential PET-MAD, 6 runs (207 to 209 atoms): 128 to 485 s each on 16 vCPUs (AMD EPYC, Intel Xeon).", "r²SCAN single point with a search for lower states in our DFT code, 3 runs (207 to 209 atoms): 95 to 149 s each on 16 vCPUs (AMD EPYC).", "r²SCAN rough single points on the proposed forms in our DFT code, 10 runs (207 to 209 atoms): 33 to 121 s each on 16 vCPUs (AMD EPYC, AMD EPYC 9755, Intel Xeon 6975P-C).", "relaxations with a learned potential, and not DFT, 10 runs (207 to 209 atoms): 4 to 15 s each on one shared H100.", "HSE06 relaxation in our DFT code, 2 runs (207 to 208 atoms): 221 to 366 s each on 16 vCPUs (AMD EPYC, AMD EPYC 9755).", "HSE06 single point with a search for lower states in our DFT code, 4 runs (208 atoms): 29 to 39 s each on one H100.", "HSE06 single point with a search for lower states in our DFT code (207 atoms): 554 s on 32 vCPUs (AMD EPYC).", "r²SCAN relaxation in our DFT code, 16 runs (208 atoms): 11 to 29 s each on one H100.", "r²SCAN single point with a search for lower states in our DFT code, 4 runs (208 atoms): 11 to 19 s each on one H100.", "HSE06 relaxation in our DFT code, 4 runs (208 atoms): 15 to 31 s each on one H100.", "HISS single point with a search for lower states in our DFT code (207 atoms): 1,538 s on 32 vCPUs (Intel Xeon).", "HISS single point with a search for lower states in our DFT code (208 atoms): 58 s on one H200.", "TASK single point with a search for lower states in our DFT code, 2 runs (207 to 208 atoms): 91 to 103 s each on 16 vCPUs (AMD EPYC).", "HISS single point with a search for lower states in our DFT code, 3 runs (208 atoms): 49 to 100 s each on one H100.", "TASK single point with a search for lower states in our DFT code, 3 runs (208 atoms): 15 to 18 s each on one H100.", "HSE06 relaxation in our DFT code (209 atoms): 14 s on one H200.", "HSE06 single point with a search for lower states in our DFT code (209 atoms): 32 s on one H200."]}